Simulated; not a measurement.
{"formula": "InGa4Sn", "space_group": "P6/mmm", "property": "Bader charges", "method": {"name": "r²SCAN, with Bader's analysis of the density", "program": "our DFT code", "known_error": "In our tests on over 100 crystals, our DFT code's and VASP's mean charges of an element differed by 0.01 e in the median, and by about 0.3 e at most, in perchlorates, where our DFT code's match a calculation with all the electrons."}, "notes": ["A Bader charge is not an oxidation state: in a salt it's usually smaller, and in an alloy it also counts how the atoms share the space.", "Our own script averages the atoms' charges, and gives any maximum of the density on a bond between two like atoms of a non-metal or metalloid to those atoms.", "Electrons between the atoms, as in an electride, count as an atom's unless the density has a maximum there.", "The values leave out spin–orbit coupling.", "The remaining notes are on the crystal's structure and ground state.", "r²SCAN puts grey tin, the reference for Sn, about 0.1 eV per atom too far below white tin, the metal (against the real difference in Mehl et al., arXiv:2010.07168). So a metal's formation energy can be about 0.1 eV too high for each Sn atom, as our fit to measured intermetallics also finds, with a wide scatter. That changes its energy above the hull only where elemental Sn is a competing phase."], "caution": "The crystal's structure or ground state is in some doubt; see the notes after the results.", "values": {"mean_charges_e": {"In": 0.32, "Ga": -0.13, "Sn": 0.2}, "mean_basin_volumes_Å3": {"In": 25.9, "Ga": 20.3, "Sn": 27.5}}, "structure": {"cell": {"a": 4.306, "c": 8.37}, "sites": [["In", "1a", 0, 0, 0], ["Ga", "4h", "1/3", "2/3", 0.2516], ["Sn", "1b", 0, 0, 0.5]], "relaxed_in": "r²SCAN", "starting_structure": "a calculated one from the Alexandria database"}, "ground_state": {"method": "r²SCAN", "program": "our DFT code", "energy_above_hull_meV_per_atom": 136, "magnetic_order": "none"}, "notes_on_the_results": {"notes": ["The remaining notes are on the crystal's structure and ground state.", "The crystal's relaxation moved far from the starting structure."]}, "run_times": {"this_property": ["Our DFT code, r²SCAN single point with Bader charges (6 atoms, 864 k-points): 13 s on 4 vCPUs (AMD EPYC)."]}}